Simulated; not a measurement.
{"property": "core-level binding energies and their shifts (XPS)", "surface": "bare monoclinic HfO₂(-111)", "species": "SiMe3Cl (chlorotrimethylsilane), adsorbed whole. Its Cl is bonded to 1 Hf of the surface.", "structure_from": "r²SCAN+rVV10 in our DFT code relaxed it, after a search with a learned potential. It's the lowest structure found in which the adsorbate stays whole, but the search also met a lower product of a reaction. In that functional it lies at -0.87 eV from the clean slab and the free adsorbate.", "series": ["Core levels after adsorption of trimethylsilyl compounds, Me3SiX, on bare monoclinic HfO₂(-111), changing the group X", "Core levels after adsorption of the methylchlorosilanes on bare monoclinic HfO₂(-111), changing the number of Cl", "Core levels after adsorption of SiMe3Cl on bare oxides, changing the oxide", "Core levels after adsorption of SiMe3Cl on bare HfO₂, changing its form and face", "Core levels after adsorption of SiMe3Cl on monoclinic HfO₂(-111), changing how the surface is ended"], "slab": "The slab was cut from the bulk crystal, with 3 trilayers, of which the lowest is held. Its back is bare and relaxed. Here its cell has 72 O, 36 Hf, Si, 3 C, 9 H and Cl in all, on 1.31 nm², which makes 0.76 of the added species per nm².", "definition": "A binding energy is the energy that takes one electron out of that atom's core shell, with the other electrons relaxed and the nuclei held, as in the main line of an X-ray photoelectron spectrum (XPS). It counts from the clean face's vacuum level, with the substrate's own lines held where they are on the clean face, as spectra are aligned in practice. A measured spectrum counts from the sample's Fermi level, and so lies several eV lower, so it's the distances between the lines here, the substrate's included, that compare with one. A shift is this line less the other, so that a positive one is a higher binding energy. Its initial-state part is the change in the depth of the shell's Kohn–Sham level without a hole, and its final-state part is the rest, which is negative where the hole is better screened. Satellites, multiplets and vibrations are left out.", "method": "Plane-wave PAW DFT in VASP 6.6.1, in r²SCAN, HSE06 and PBEsol, all on that one structure, with a cutoff of 450 eV, real-space projectors, Gaussian smearing of 0.05 eV, the Γ point, and the Coulomb kernel cut off across the vacuum. The PAW files are O, Hf_sv_GW, Si_GW, C, H and Cl_GW. Each energy is the difference of two self-consistent total energies, with and without the hole (ΔSCF). The hole is spherical and has no spin, and the rest of the core is frozen. The runs have no spin. The electron leaves the slab. Our own classical correction turns the thin slab, with a hole in every cell, into a thick solid with one hole. It treats the hole as a charge in a layered dielectric (after Komsa and Pasquarello, Phys. Rev. Lett. 110, 095505, 2013), whose permittivity is the slab's own answer to a field in r²SCAN. With a hole the bands' fillings are held, with few or no empty bands, so VASP's warnings of too few bands and of their order are expected. The energy is minimised until a step gains under 3 meV, or for at most 16 steps (twice, if those still gain over 30), in PBEsol from the ground state's orbitals, and then in each other functional from the last one's. That aims at the state which grows out of the ground state, though where the hole pulls an empty level down, electrons can drift into it. Charges are Bader's, from critic2, and count the hole's own. They're only a rough guide to a shift, since a hole makes its atom's basin swell, and the border between two atoms of one element moves easily. So a species' gain of Bader electrons overstates what the hole draws from the slab, most of all where its atom is bonded to the surface. A bond here is a distance within about 0.4 Å of the sum of two covalent radii.", "scale": "The calculation gives only differences, so each functional is made to match one measured line of each element, which no shift depends on: Si 2p3/2 at 107.1 eV in SiH4 gas (our estimate from the 107.3 eV that Ozaki et al., 2016 give for Si 2p, which we take for the doublet's centre); Cl 2p3/2 at 207.39 eV in HCl gas (as given by Beach, 1985); C 1s at 290.84 eV in CH4 gas (as given by Wang and Chong, 2025); Hf 4f7/2 at 14.2 eV from the Fermi level in hafnium (as given by the X-Ray Data Booklet), with HSE06 made to match r²SCAN on HfCl4 gas instead; O 1s at 539.9 eV in H2O gas (as given by Ozaki et al., 2016). ", "known_errors": "Our lab check was on OH, water and small molecules on oxides, half of them on TiO₂. r²SCAN missed 14 measured shifts between two lines of one element in one sample by 0.30 eV on average, or 11% of their mean size (HSE06 by 0.31 eV and PBEsol by 0.29 eV), and by 1.1 at most, and had the right sign in 14 of the 14 of 0.2 eV or more. It missed 4 distances between lines of unlike elements by 0.34 eV on average, or 0.16% (HSE06 by 0.26 eV and PBEsol by 0.53 eV), and by 0.5 at most. That met our own marks. It had no case like this one, with such a species on this sort of substrate, so these values' errors may be larger. A transition metal's own line in a compound is less sure: r²SCAN missed 6 measured shifts of Ti, Cr, Fe and Co between gases by 0.45 eV on average, or 18% (HSE06 by 0.30 eV). The scale of Hf is set in a metallic crystal, and carries over to other materials less well. On such scales r²SCAN's binding energies of gases were off from measurements by -0.1 to +0.1 eV for Sn, -1.2 to -0.3 eV for Ti, -1.1 to -0.3 eV for Cr, +0.3 to +0.4 eV for Fe and +0.2 to +0.9 eV for Co (at most 0.3%), and no other element was tested. A distance between such a line and another element's has that error too, and shifts between like compounds should be surer. On the molecules by which we chose the PAW files, r²SCAN's shifts differed on average from those of all-electron PySCF, whose whole core relaxes, by 0.18 eV for Si (7%; 6 molecules; 0.11 eV in the final-state part alone), 0.09 eV for Cl (3%; 7 molecules; 0.03 eV in the final-state part alone), 0.05 eV for C (1%; 10 molecules; 0.03 eV in the final-state part alone), 0.04 eV for Hf (2%; 3 molecules; 0.25 eV in the final-state part alone) and 0.03 eV for O (2%; 8 molecules; 0.05 eV in the final-state part alone). In tests on a few insulators and semiconductors, a line moved by 0.03 eV on average and 0.16 at most with the holes twice as far apart, at the same coverage (21 holes, in PBEsol); by 0.03 eV on average and 0.10 at most with a thicker slab (9 holes, in PBEsol); by 0.01 eV on average and 0.08 at most with a finer k-mesh (15 holes, in PBEsol); by 0.03 eV on average and 0.13 at most with a cutoff of 600 eV and exact projectors (9 holes, in r²SCAN). Between our thin slabs of one compound, the distance of the substrate's own lines from each other varies by up to about 0.4 eV (0.7 in SrTiO₃). No shift of a surface species from a free molecule was checked against measurements, and such a one also has the error of the face's vacuum level. The lines are for this coverage, and include the field of the species in the other cells. In three PBEsol tests outside metals, a quarter of the coverage moved a line by 0.14 to 0.37 eV, or 14 to 27% of the species' change to the vacuum level. A line also depends on its structure: bonds 0.02 Å shorter moved one molecule's Hf 4f by 0.22 eV.", "substrate": {"about": "Its own lines are of a hole on one atom near the clean slab's middle, which is only 4 Å under its outermost atoms, moved by their initial-state shifts to the mean of that element's atoms there.", "binding_energy_eV": {"Hf 4f7/2": {"r²SCAN": 21.57, "HSE06": 21.54, "PBEsol": 21.24}, "O 1s": {"r²SCAN": 535.48, "HSE06": 535.48, "PBEsol": 535.65}}, "standard_deviation_of_those_atoms'_levels_in_r²SCAN_eV": {"Hf": 0.1, "O": 0.33}, "electronic_permittivity_in_the_slab's_middle_in_r²SCAN": 4.5, "change_of_the_vacuum_level_from_the_clean_face's_in_r²SCAN_eV": -0.85}, "lines": [{"line": "Si 2p3/2", "atom": "Si1", "which_is": "Si in SiMe3Cl, bonded to 3 C and Cl", "atoms_like_it_with_itself": 1, "bond_lengths_ang": {"C": [1.85, 1.85, 1.86], "Cl": [2.13]}, "height_over_the_clean_face's_outermost_heavy_atom_ang": 2.8, "binding_energy_eV": {"r²SCAN": 106.85, "HSE06": 106.91, "PBEsol": 106.77}, "shifts": [{"from": "free SiMe3Cl's Si bonded to 3 C and Cl", "eV": {"r²SCAN": -0.06, "HSE06": -0.04, "PBEsol": -0.13}, "initial-state_part_in_r²SCAN_eV": 1.02, "final-state_part_in_r²SCAN_eV": -1.08}], "in_r²SCAN": {"bader_charge_without_and_with_the_hole_e": [2.79, 1.87], "species'_gain_of_bader_electrons_with_the_hole": 0.12, "correction_for_the_hole's_images_already_included_eV": 2.85}}, {"line": "Cl 2p3/2", "atom": "Cl2", "which_is": "Cl in SiMe3Cl, bonded to Si, and to Hf of the surface", "atoms_like_it_with_itself": 1, "bond_lengths_ang": {"Si": [2.13], "surface Hf": [2.95]}, "height_over_the_clean_face's_outermost_heavy_atom_ang": 1.5, "binding_energy_eV": {"r²SCAN": 205.44, "HSE06": 205.42, "PBEsol": 205.36}, "shifts": [{"from": "free SiMe3Cl's Cl bonded to Si", "eV": {"r²SCAN": 0.12, "HSE06": 0.12, "PBEsol": 0.04}, "initial-state_part_in_r²SCAN_eV": 1.49, "final-state_part_in_r²SCAN_eV": -1.37}], "in_r²SCAN": {"bader_charge_without_and_with_the_hole_e": [-0.78, -0.03], "species'_gain_of_bader_electrons_with_the_hole": 0.11, "correction_for_the_hole's_images_already_included_eV": 2.71}}, {"line": "C 1s", "atom": "C3", "which_is": "C in SiMe3Cl, bonded to 3 H and Si", "atoms_like_it_with_itself": 3, "bond_lengths_ang": {"H": [1.09, 1.09, 1.09], "Si": [1.86]}, "height_over_the_clean_face's_outermost_heavy_atom_ang": 4.2, "binding_energy_eV": {"r²SCAN": 290.23, "HSE06": 290.27, "PBEsol": 290.23}, "shifts": [{"from": "free SiMe3Cl's C bonded to 3 H and Si", "eV": {"r²SCAN": 0.08, "HSE06": 0.1, "PBEsol": 0.03}, "initial-state_part_in_r²SCAN_eV": 0.92, "final-state_part_in_r²SCAN_eV": -0.84}], "in_r²SCAN": {"bader_charge_without_and_with_the_hole_e": [-0.76, -1.4], "species'_gain_of_bader_electrons_with_the_hole": 0.08, "range_of_the_like_atoms'_initial-state_shifts_from_this_one_eV": [-0.29, 0.05], "correction_for_the_hole's_images_already_included_eV": 3.05}}, {"line": "Hf 4f7/2", "atom": "Hf4", "which_is": "surface Hf bonded to 6 O, and to Cl of the species", "atoms_like_it_with_itself": 1, "bond_lengths_ang": {"O": [2.05, 2.11, 2.11, 2.12, 2.14, 2.15], "species Cl": [2.95]}, "height_over_the_clean_face's_outermost_heavy_atom_ang": -1.4, "binding_energy_eV": {"r²SCAN": 21.74, "HSE06": 21.74, "PBEsol": 21.4}, "shifts": [{"from": "the substrate's own line", "eV": {"r²SCAN": 0.17, "HSE06": 0.2, "PBEsol": 0.16}, "initial-state_part_in_r²SCAN_eV": 0.14, "final-state_part_in_r²SCAN_eV": 0.03}], "in_r²SCAN": {"bader_charge_without_and_with_the_hole_e": [2.62, 2.75], "correction_for_the_hole's_images_already_included_eV": 2.29}}], "agreement_of_the_functionals": {"shifts_whose_sign_they_agree_on": 1, "shifts_whose_sign_they_disagree_on": 0, "other_shifts_within_0.1_eV_of_zero_in_one_or_more": 3, "their_mean_span": "0.07 eV, or 63% of the shifts' mean size"}, "clean_face's_top_atoms'_binding_energies_in_r²SCAN_eV": ["Hf bonded to 6 O, 1.4 Å deep: 21.67", "Hf bonded to 7 O, 1.4 Å deep: 21.33"], "structure": {"about": "In Å, with z along the outward normal. The atoms with lines are numbered, and the rest of the species and the slab's nearest atoms follow.", "cell_ang": [[11.87, 0.0, 0.0], [-4.945, 11.033, 0.0], [0.0, 0.0, 24.0]], "atoms": ["Si1 0.00 0.00 0.00", "Cl2 1.39 -0.92 -1.32", "C3 -0.04 -1.13 1.47", "Hf4 0.97 -1.55 -4.17", "H -0.74 -0.74 2.22", "H -0.37 -2.13 1.19", "H 0.94 -1.20 1.94", "C -1.60 0.03 -0.93", "H -2.44 0.33 -0.31", "H -1.50 0.80 -1.71", "H -1.82 -0.96 -1.34", "C 0.67 1.69 0.36", "H 0.70 2.26 -0.57", "H 0.01 2.21 1.06", "H 1.66 1.64 0.79", "O -0.96 -2.08 -3.71", "O 2.17 0.01 -4.90", "O 1.36 -3.56 -4.71", "O 0.57 -1.64 -6.25", "O 2.93 -2.01 -3.44", "O -0.20 0.25 -4.03", "O -2.79 1.76 -3.34", "O -0.08 2.68 -2.77", "Hf -2.19 -0.34 -3.94", "O -3.39 -1.89 -3.22", "Hf 1.71 -3.48 -6.80", "Hf 1.88 -0.03 -7.04", "Hf -1.58 3.60 -3.70", "Hf 4.04 -0.08 -3.68", "Hf 1.03 1.90 -4.22", "O 2.99 -1.89 -6.96", "O 2.88 1.82 -3.22", "Hf 3.43 -4.02 -3.95"]}, "run_times": ["the ground state of a slab in VASP, in PBEsol and then r²SCAN and then HSE06, with its answer to a field (122 atoms): 4,268 s on 16 vCPUs (Intel Xeon).", "a core hole of a slab in VASP, in PBEsol and then r²SCAN and then HSE06, 4 runs (122 atoms): 2,928 to 5,206 s each on 16 vCPUs (AMD EPYC)."]}